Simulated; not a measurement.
{"formula": "WIrB4", "space_group": "P-6m2", "property": "relaxed structure and formation energy", "method": {"name": "r²SCAN", "program": "dft", "known_error": "On alloys and other crystals with few anions or none in our tests, it missed measured formation enthalpies by 0.05 eV per atom and volumes by 1.5% on average. Its competing phases and elements may have used any of our builds. Put on one zero, their energies agreed within 0.13 meV per atom in nine of ten, but about one magnetic run in fifty ended in another state."}, "notes": ["A learned potential took the relaxation's first steps, and DFT finished it. No distortion of lower symmetry was looked for, except any that an order of spins or orbitals brings, so the crystal may be unstable against one.", "The values with spin–orbit coupling rest on a further run, with no atom moved. All the others leave it out.", "The hull is built from a list of measured and predicted phases of these elements, in the same method. Most of those were relaxed by a learned potential and then loosely by DFT, which in a few left the potential's cell as it was.", "In our tests the cohesive energies of 22 transition metals missed by 0.4 eV per atom on average, and a compound carries its elements' errors in proportion.", "The states at the Fermi level are averaged over about 0.1 eV.", "A label such as B1 counts that element's sites, in the structure's order.", "The formation energy is relative to bcc W, fcc Ir and α-rhombohedral B.", "Our list of phases has no other structure of this formula, so none was compared."], "structure": {"cell": {"a": 2.954, "c": 7.444}, "sites": [["W", "1a", 0, 0, 0], ["Ir", "1d", "1/3", "2/3", 0.5], ["B", "2g", 0, 0, 0.2965], ["B", "2h", "1/3", "2/3", 0.2052]], "relaxed_in": "r²SCAN", "before_relaxation": {"source": "a calculated one, made by putting other elements into a structure from the Materials Project or the Crystallography Open Database and relaxing it with the learned potential PET-OMat", "space_group": "P-6m2", "cell": {"a": 2.939, "c": 7.561}, "sites": [["W", "1a", 0, 0, 0], ["Ir", "1d", "1/3", "2/3", 0.5], ["B", "2g", 0, 0, 0.2963], ["B", "2h", "1/3", "2/3", 0.2066]]}}, "values": {"formation_energy_eV_per_atom": -0.241, "energy_above_hull_meV_per_atom": 59, "cohesive_energy_eV_per_atom": 6.88, "band_gap_eV": 0.0, "states_at_fermi_level_per_eV_per_atom": 0.31, "unenhanced_sommerfeld_coefficient_mJ_per_K2_per_mol_of_atoms": 0.72, "density_g_per_cm3": 12.38, "volume_Å3_per_atom": 9.37, "magnetic_order": "none", "formation_energy_with_spin_orbit_eV_per_atom": -0.232, "band_gap_with_spin_orbit_eV": 0.0, "states_at_fermi_level_with_spin_orbit_per_eV_per_atom": 0.3, "dimensions_of_bonding": 3, "is_polar": false, "nearest_neighbours_Å": {"B–B": 1.84, "Ir–B": 2.19, "W–B": 2.21}, "neighbours": {"W": "8 B (2 at 2.21 and 6 at 2.29 Å) and 6 W at 2.95 Å", "Ir": "8 B (2 at 2.19 and 6 at 2.28 Å) and 6 Ir at 2.95 Å", "B1": "3 B at 1.84 Å, 1 W at 2.21 Å and 3 Ir at 2.28 Å", "B2": "3 B at 1.84 Å, 1 Ir at 2.19 Å and 3 W at 2.29 Å"}, "lowest_mixture_of_other_formulas": [{"formula": "W2IrB6", "space_group": "Cmcm", "share_of_atoms": 0.75, "formation_energy_eV_per_atom": -0.341, "structure_is_from": "our own calculations"}, {"formula": "Ir4B5", "space_group": "P2_1/m", "share_of_atoms": 0.188, "formation_energy_eV_per_atom": -0.238, "structure_is_from": "our own calculations"}, {"formula": "B", "share_of_atoms": 0.062}], "energy_above_that_mixture_meV_per_atom": 59}, "notes_on_the_results": {"notes": ["No lower state came from starting with parallel or opposed spins."]}, "run_times": {"relaxation_and_ground_state": ["The learned potential PET-MAD, first guess at the structure, which DFT may not use (6 atoms): 24 s on 4 vCPUs (Intel Xeon).", "r²SCAN single point, 9 runs: from 5 s (6 atoms, 864 k-points, light settings) to 21 s (12 atoms, 360 k-points, spin-polarised, light settings) on 4 vCPUs (AMD EPYC), summing to 84 s.", "r²SCAN single point (12 atoms, 432 k-points, spin-polarised, light settings): 10 s on 16 vCPUs (AMD EPYC).", "r²SCAN relaxation (6 atoms, 845 k-points, 6 steps): 10 s on 4 vCPUs (AMD EPYC).", "r²SCAN single point with band energies (6 atoms, 1,014 k-points, bands at 278 k-points): 13 s on 4 vCPUs (AMD EPYC).", "r²SCAN single point with density of states (6 atoms, 400 k-points, 3,200-point k-mesh for the density of states): 11 s on 4 vCPUs (AMD EPYC).", "r²SCAN+SOC single point with density of states (6 atoms, 400 k-points, 3,200-point k-mesh for the density of states): 10 s on 16 vCPUs (AMD EPYC).", "Together these used 15 vCPU-minutes."]}}